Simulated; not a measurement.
{"formula": "Sc3Ni2CuAl3", "space_group": "P-62m", "property": "plasma frequency and Fermi velocity", "method": {"name": "r²SCAN", "program": "The DFT code and BoltzTraP2 26.3.1", "known_error": "In our tests on 28 metals, its plasma frequencies missed the measured ones by 13% in the median and were mostly too high, most of all in the magnets Fe and FeSn, at 1.7 and 2.6 times the measured."}, "notes": ["BoltzTraP2 interpolated the bands from 294 irreducible k-points. The sums over the Fermi surface are at 300 K, without spin–orbit coupling. The plasma frequency is Drude's, unscreened. All electrons are taken to have one mean free path λ, which isn't calculated. Correlations that make electrons heavier are left out."], "structure": {"cell": {"a": 6.987, "c": 3.393}, "sites": [["Sc", "3f", 0.4111, 0, 0], ["Ni", "2d", "1/3", "2/3", 0.5], ["Cu", "1a", 0, 0, 0], ["Al", "3g", 0.7421, 0, 0.5]], "relaxed_in": "r²SCAN", "starting_structure": "a calculated one from the Open Quantum Materials Database"}, "values": {"plasma_frequency_eV": 4.17, "rms_fermi_velocity_1e5_m_per_s": 4.33, "resistivity_times_mean_free_path_1e-16_ohm_m2": 13.6, "lowest_plasma_frequency_eV": 3.21, "highest_plasma_frequency_eV": 5.61, "resistivity_times_mean_free_path_along_best_axis_1e-16_ohm_m2": 8.44, "resistivity_times_mean_free_path_along_worst_axis_1e-16_ohm_m2": 19.6}, "ground_state": {"method": "r²SCAN", "program": "dft", "energy_above_hull_meV_per_atom": 20, "magnetic_order": "none"}, "notes_on_the_results": {"notes": ["The plasma frequency is 3.21 eV in the ab plane and 5.61 along c, with a root mean square of 4.17. On their own k-mesh, these sums have 0.57 states per eV and atom at the Fermi level.", "The resistivity times λ is 19.6 × 10⁻¹⁶ Ω m² in the ab plane and 8.44 along c, with a harmonic mean of 13.6."]}, "run_times": {"this_property": ["r²SCAN single point with band energies, 2 runs (9 atoms, 432 k-points): 20 s (bands at 64 k-points) and 26 s (bands at 140 k-points) on 4 vCPUs (AMD EPYC).", "r²SCAN single point with band energies, 3 runs (9 atoms, 432 k-points): from 16 s to 17 s (both of those: bands at 320 k-points) on 16 vCPUs (AMD EPYC), summing to 49 s.", "BoltzTraP2, band interpolation and Boltzmann transport, 3 runs (9 atoms, 6 bands): from 5 s (64 irreducible k-points) to 7 s (294 irreducible k-points) on 4 vCPUs (AMD EPYC), summing to 18 s.", "Together these used 17 vCPU-minutes."]}}